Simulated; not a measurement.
{"formula": "Y3ScPd2", "space_group": "Immm", "property": "electric field gradients and quadrupole couplings", "method": {"name": "r²SCAN", "program": "our DFT code", "known_error": "In our tests on 74 crystals, 83 quadrupole couplings of various elements lay typically 10% from the measured ones, and within 25% four times in five, though small ones can be far off."}, "notes": ["The gradients are for atoms at rest. Vzz is the tensor's principal value of largest size. A coupling is the size of eQVzz/h, for the isotope's tabulated quadrupole moment Q (Stone, IAEA, INDC(NDS)-0833, 2021). A site's number counts its element's sites in the structure's order.", "The gradient at Pd is what is left of large parts that cancel. In our repeats of gradients over 0.3 × 10²¹ V/m² that passed our other checks, our DFT code's and VASP's sizes differed by over a quarter at 3 of 36 sites of Pd and 12 of 55 of Pt."], "caution": "Some of these results are doubtful; see the notes after them.", "values": {"sites": {"Y1": {"Vzz_1e21_V_per_m2": -4.39, "asymmetry": 0.14}, "Y2": {"Vzz_1e21_V_per_m2": -2.46, "asymmetry": 0.89}, "Sc": {"Vzz_1e21_V_per_m2": 3.16, "asymmetry": 0.06, "Vzz_axis": "along b", "isotope": "45Sc", "quadrupole_coupling_size_MHz": 16.8, "highest_NQR_line_MHz": 3.6}, "Pd": {"Vzz_1e21_V_per_m2": -13.2, "asymmetry": 0.85, "isotope": "105Pd", "quadrupole_coupling_size_MHz": 210, "highest_NQR_line_MHz": 56.9}}}, "structure": {"cell": {"a": 4.225, "b": 4.855, "c": 14.442}, "sites": [["Y", "2a", 0, 0, 0], ["Y", "4j", 0.5, 0, 0.1855], ["Sc", "2c", 0.5, 0.5, 0], ["Pd", "4j", 0.5, 0, 0.3764]], "relaxed_in": "r²SCAN", "starting_structure": "a calculated one from the Alexandria database"}, "ground_state": {"method": "r²SCAN", "program": "our DFT code", "energy_above_hull_meV_per_atom": 102, "magnetic_order": "none"}, "notes_on_the_results": {"notes": ["At Y1, Y2 and Pd, a coarser mesh of k-points may change the gradient by up to a quarter, or by 0.04 × 10²¹ V/m² where it is small.", "Where the asymmetry is near 1, Vzz's sign and axis say little.", "The remaining notes are on the crystal's structure and ground state.", "Started from a learned potential's guess instead, DFT relaxes the crystal into another form, with space group Immm and 24.43 Å³ per atom, which is 20 meV per atom lower, and which the energy above the hull doesn't count."]}, "run_times": {"this_property": ["Our DFT code, r²SCAN single point with electric field gradients, 2 runs (6 atoms): 7 s (1,536 k-points) and 11 s (3,087 k-points) on 16 vCPUs (AMD EPYC)."]}}